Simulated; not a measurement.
{"formula": "Fe13O15", "space_group": "P-1", "property": "orbital make-up of the electronic states", "method": {"name": "r²SCAN+U (U = 2.5 eV on Fe), with Löwdin's projections of the states", "program": "our DFT code", "known_error": "In our tests on eleven compounds of Cr to Ni, VASP's U, which acts on other orbitals than our DFT code's, gave the d states 1 to 9 points more of the valence edge, in one made the lowest empty state another band's, and moved the d states' centre up by up to 0.4 eV and the anion's p down by up to 0.6 in the five where those were compared, while another choice of orbitals often changes a share by 10 to 60% of itself."}, "notes": ["Our DFT code projects the states on free atoms' orbitals, made orthogonal by Löwdin's method, and our own script averages over energy, so counts and shares are approximate.", "A shell's centre is the mean energy of the middle 80% of its filled states, over all its element's atoms, and its marks are the means around their 10% and 90% points. Its count includes its share of the bonds, so a formally empty shell has one too.", "What a shell has below the lowest energy that is counted, as in the 2s bands of N, O and F, is left out, so its count can be short.", "Energies are from the valence-band top, and states are counted down to −12 eV. A shell may have gaps between its marks, so its centre is a mean and needn't be a level. Weight in a distant band can pull a mark far out, and the centre too.", "The U lowers the filled states of the shell that it acts on and raises the empty ones, so these figures depend on its size.", "The shares of the highest filled and the lowest empty state are means over any states that are degenerate with them. Those within 0.3 eV can differ, since a flatter band nearby can outweigh that state.", "The rest of the states lies in shells that aren't named, such as most elements' outer s, or in no orbital, as between the atoms. Most metals' empty p shells aren't projected on, so their neighbours' counts and shares take in part of that weight.", "The remaining notes are on the crystal's structure and ground state.", "In our tests on oxides, the gap in r²SCAN with a U missed measured ones by 0.5 eV on average, and was about as often too wide as too narrow.", "r²SCAN+U can choose the wrong magnetic order, or give one to a crystal that really has none."], "caution": "The crystal's structure or ground state is in some doubt; see the notes after the results.", "structure": {"cell": {"a": 5.225, "b": 6.834, "c": 9.097, "alpha": 72.24, "beta": 72.92, "gamma": 82.66}, "sites": [["Fe", "1a", 0, 0, 0], ["Fe", "2i", 0.1073, 0.771, 0.4734], ["Fe", "2i", 0.2107, 0.2015, 0.2039], ["Fe", "2i", 0.2467, 0.6042, 0.9423], ["Fe", "2i", 0.3257, 0.012, 0.6663], ["Fe", "2i", 0.4085, 0.4069, 0.3966], ["Fe", "2i", 0.4651, 0.7867, 0.1414], ["O", "1g", 0, 0.5, 0.5], ["O", "2i", 0.0979, 0.909, 0.2399], ["O", "2i", 0.1361, 0.2811, 0.9864], ["O", "2i", 0.1789, 0.7352, 0.691], ["O", "2i", 0.252, 0.103, 0.4307], ["O", "2i", 0.3739, 0.4729, 0.1688], ["O", "2i", 0.4066, 0.9023, 0.8983], ["O", "2i", 0.4983, 0.2875, 0.6132]], "relaxed_in": "r²SCAN+U (U = 2.5 eV on Fe)", "starting_structure": "a calculated one from the Materials Project"}, "values": {"filled_shells": {"Fe 3d": {"electrons_per_atom": 6.0, "centre_eV": -4.38, "lower_mark_eV": -7.7, "upper_mark_eV": -0.8}, "O 2p": {"electrons_per_atom": 5.2, "centre_eV": -4.13, "lower_mark_eV": -6.8, "upper_mark_eV": -1.6}}, "shares_within_0.3_eV_of_the_valence_band_top_percent": {"Fe 3d": 87, "O 2p": 11, "the rest": 1}, "shares_within_0.3_eV_of_the_conduction_band_bottom_percent": {"Fe 3d": 91, "O 2p": 8, "the rest": 2}, "shares_of_the_highest_filled_state_percent": {"Fe 3d": 86, "O 2p": 13, "the rest": 1}, "shares_of_the_lowest_empty_state_percent": {"Fe 3d": 91, "O 2p": 6, "the rest": 2}}, "ground_state": {"method": "r²SCAN+U", "program": "our DFT code", "energy_above_hull_meV_per_atom": 51, "magnetic_order": "antiferromagnetic"}, "notes_on_the_results": {"notes": ["The remaining notes are on the crystal's structure and ground state.", "The lowest calculated mixture of competing phases rests on the fitted energy of Fe, with which that metal's compounds are usually off by 0.1 eV for each of its atoms, and seldom by over 0.3. Alloys and other metal-rich compounds of Fe are left out in r²SCAN+U, and one of them might lower the mixture.", "The electrons with a U may settle in several states, and this is the lowest that a search found in this cell."]}, "run_times": {"this_property": ["Our DFT code, r²SCAN+U single point with density of states (56 atoms, 60 k-points, 396-point k-mesh for the density of states, spin-polarised): 21 min on 16 vCPUs (AMD EPYC)."]}}